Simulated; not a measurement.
{"material": "monolayer PtSe₂ on ZrSiS", "family": "contacts to monolayer semiconductors", "design": {"channel": "PtSe2", "contact": "ZrSiS", "face": null}, "system": "monolayer PtSe₂ on ZrSiS", "channel": "PtSe₂", "contact": "ZrSiS", "contact_structure": "ZrSiS type", "contact_face": "(001)", "method": "One unstrained sheet on a slab of the contact, relaxed in r²SCAN+rVV10 by our DFT code, with 0.1 eV of Gaussian smearing, from a structure that the learned potential PET-MAD had chosen and relaxed. The free sheet's HSE06 band edges, with spin–orbit shifts from r²SCAN in VASP, are placed by the electrostatic potential at the sheet's innermost atoms. The values are the cells' weighted mean.", "check_against_measurements": {"summary": "Against published spectra of 18 monolayers on clean conductors (such as those of Bruix et al.), hole barriers were 0.20 eV off (root mean square, and 0.64 at worst), and the change from one channel to another 0.13 eV off, while three monolayer transistors' electron barriers (Xing et al. and Liu et al.) were 0.16 to 0.63 eV under the calculated ones. The change from one contact to another is much less sure: in those spectra it was 0.23 eV off, no better than predicting no change (0.20), and in devices, mostly of thicker flakes that were calculated as one sheet, it was 0.34 eV off against 0.42, a gain that rests on one laboratory's series, with only 5 of 14 large calculated changes measured at half their size or more. One more measured contact gave no result, as its relaxation didn't settle. A later comparison, with one spectrum each of MoSSe, WSSe, PtTe₂, phosphorene, arsenene and PbI₂ (such as that of Sakano et al.), was worse: their hole barriers were 0.38 eV off (0.73 for phosphorene), and a change of channel 0.41 eV, against 0.73 for predicting none. Beyond those, only the dichalcogenides of Mo and W, PtSe₂, InSe and GaSe were compared. The other properties, the metallic compounds and most of the other contacts weren't.", "properties": {"electron barrier": {"bar": "missed, with an error of 0.23 eV in a change of contact in spectra, against 0.20 for predicting no change, though it met the bar in devices and, over all the spectra, for a change of channel", "least_change_taken_as_resolved": "0.45 eV"}, "hole barrier": {"bar": "missed, with an error of 0.23 eV in a change of contact in spectra, against 0.20 for predicting no change, though it met the bar in devices and, over all the spectra, for a change of channel", "least_change_taken_as_resolved": "0.45 eV"}}, "failed": {"a barrier's change between two contacts, against spectra": "an error in a change of 0.23 eV, against a bar of 0.40 and 0.20 for predicting no change, though it beat that against devices"}}, "limits": "This is an ideal, clean and static contact to an undoped sheet, unlike a metal that is evaporated straight onto one. The free sheet's edges are moved rigidly, which leaves out the contact's screening of the gap and the mixing of their states. Barriers read from transistors can be far lower. Only pure Fe, Co and Ni have spin, and no charge density wave is looked for, though a contact's free top layer can relax into one. The sheet can shift one thin slab's work function by up to about 0.3 eV.", "definitions": "The electron barrier is the sheet's conduction edge less the Fermi level, and the hole barrier the Fermi level less its valence edge. The spacing is between the two facing planes of atoms. The work of separation parts the two without letting either relax.", "free_sheet": {"structure": "1T", "lattice_A": [3.684, 3.684], "ionisation_energy_eV": 5.874, "electron_affinity_eV": 4.133}, "values": {"electron_barrier_eV": 0.827, "hole_barrier_eV": 0.914, "work_function_of_slab_underside_eV": 4.877, "vacuum_level_change_on_adding_sheet_eV": 0.097, "rigid_work_of_separation_J_per_m2": 0.311, "spacing_between_outer_planes_A": 3.138}, "cells": [{"contact_thickness": "2 layers", "contact_strains": [0.0392, 0.0285], "area_A2": 94.05, "weight": 1, "values": {"electron_barrier_eV": 0.827, "hole_barrier_eV": 0.914, "work_function_of_slab_underside_eV": 4.877, "vacuum_level_change_on_adding_sheet_eV": 0.097, "rigid_work_of_separation_J_per_m2": 0.311, "spacing_between_outer_planes_A": 3.138}, "largest_force_eV_per_A": 0.028, "structure_from_learned_potential": {"cell_A": [[3.684, 0.0, 0.0], [0.0, 25.527, 0.0], [0.0, 0.0, 34.195]], "symbols": ["Pt", "Se", "Se", "Pt", "Se", "Se", "Pt", "Se", "Se", "Pt", "Se", "Se", "Pt", "Se", "Se", "Pt", "Se", "Se", "Pt", "Se", "Se", "Pt", "Se", "Se", "S", "S", "S", "S", "S", "S", "S", "Zr", "Zr", "Zr", "Zr", "Zr", "Zr", "Zr", "Si", "Si", "Si", "Si", "Si", "Si", "Si", "Si", "Si", "Si", "Si", "Si", "Si", "Si", "Zr", "Zr", "Zr", "Zr", "Zr", "Zr", "Zr", "S", "S", "S", "S", "S", "S", "S", "S", "S", "S", "S", "S", "S", "S", "Zr", "Zr", "Zr", "Zr", "Zr", "Zr", "Zr", "Si", "Si", "Si", "Si", "Si", "Si", "Si", "Si", "Si", "Si", "Si", "Si", "Si", "Si", "Zr", "Zr", "Zr", "Zr", "Zr", "Zr", "Zr", "S", "S", "S", "S", "S", "S", "S"], "positions_A": [[2.829, 4.485, 25.095], [2.818, 6.623, 26.402], [4.7, 5.567, 23.769], [4.661, 7.715, 25.1], [4.663, 9.768, 26.545], [6.478, 8.882, 23.85], [2.821, 10.931, 25.305], [2.818, 12.934, 26.83], [4.678, 12.123, 24.088], [4.662, 14.115, 25.602], [4.665, 16.142, 27.104], [6.495, 15.27, 24.366], [2.822, 17.284, 25.831], [2.814, 19.408, 27.195], [4.67, 18.344, 24.521], [4.659, 20.452, 25.835], [4.674, 22.67, 27.023], [6.492, 21.412, 24.446], [2.829, 23.62, 25.597], [2.804, 25.862, 26.719], [4.685, 24.552, 24.177], [4.65, 26.8, 25.294], [4.672, 29.01, 26.469], [6.468, 27.786, 23.905], [0.02, 21.886, 21.049], [-0.017, 18.226, 21.05], [0.017, 14.57, 21.037], [-0.004, 10.926, 21.01], [-0.007, 7.288, 20.991], [0.018, 3.651, 20.996], [-0.013, 0.011, 21.03], [1.845, 20.056, 20.134], [1.845, 16.405, 20.132], [1.843, 12.757, 20.127], [1.847, 9.114, 20.121], [1.84, 5.47, 20.124], [1.851, 1.826, 20.127], [1.843, 23.707, 20.133], [0.0, 20.056, 17.994], [-0.0, 16.408, 17.992], [0.0, 12.762, 17.987], [-0.0, 9.116, 17.982], [0.0, 5.469, 17.982], [0.002, 1.823, 17.985], [0.0, 23.704, 17.991], [1.842, 21.88, 17.991], [1.839, 18.232, 17.991], [1.841, 14.584, 17.988], [1.84, 10.938, 17.983], [1.839, 7.292, 17.98], [1.842, 3.646, 17.982], [1.84, 0.0, 17.987], [0.0, 21.88, 15.838], [0.0, 18.233, 15.838], [0.0, 14.587, 15.838], [0.0, 10.94, 15.838], [0.0, 7.293, 15.838], [0.0, 3.647, 15.838], [0.0, 0.0, 15.838], [1.842, 20.057, 14.99], [1.842, 16.41, 14.99], [1.842, 12.763, 14.99], [1.842, 9.117, 14.99], [1.842, 5.47, 14.99], [1.842, 1.823, 14.99], [1.842, 23.703, 14.99], [0.0, 21.88, 13.046], [0.0, 18.233, 13.046], [0.0, 14.587, 13.046], [0.0, 10.94, 13.046], [0.0, 7.293, 13.046], [0.0, 3.647, 13.046], [0.0, 0.0, 13.046], [1.842, 20.057, 12.199], [1.842, 16.41, 12.199], [1.842, 12.763, 12.199], [1.842, 9.117, 12.199], [1.842, 5.47, 12.199], [1.842, 1.823, 12.199], [1.842, 23.703, 12.199], [0.0, 20.057, 10.049], [0.0, 16.41, 10.049], [0.0, 12.763, 10.049], [0.0, 9.117, 10.049], [0.0, 5.47, 10.049], [0.0, 1.823, 10.049], [0.0, 23.703, 10.049], [1.842, 21.88, 10.049], [1.842, 18.233, 10.049], [1.842, 14.587, 10.049], [1.842, 10.94, 10.049], [1.842, 7.293, 10.049], [1.842, 3.647, 10.049], [1.842, 0.0, 10.049], [0.0, 21.88, 7.902], [0.0, 18.233, 7.902], [0.0, 14.587, 7.902], [0.0, 10.94, 7.902], [0.0, 7.293, 7.902], [0.0, 3.647, 7.902], [0.0, 0.0, 7.902], [1.842, 20.057, 7.0], [1.842, 16.41, 7.0], [1.842, 12.763, 7.0], [1.842, 9.117, 7.0], [1.842, 5.47, 7.0], [1.842, 1.823, 7.0], [1.842, 23.703, 7.0]]}, "structure_after_dft": {"cell_A": [[3.684, 0.0, 0.0], [0.0, 25.527, 0.0], [0.0, 0.0, 34.195]], "symbols": ["Pt", "Se", "Se", "Pt", "Se", "Se", "Pt", "Se", "Se", "Pt", "Se", "Se", "Pt", "Se", "Se", "Pt", "Se", "Se", "Pt", "Se", "Se", "Pt", "Se", "Se", "S", "S", "S", "S", "S", "S", "S", "Zr", "Zr", "Zr", "Zr", "Zr", "Zr", "Zr", "Si", "Si", "Si", "Si", "Si", "Si", "Si", "Si", "Si", "Si", "Si", "Si", "Si", "Si", "Zr", "Zr", "Zr", "Zr", "Zr", "Zr", "Zr", "S", "S", "S", "S", "S", "S", "S", "S", "S", "S", "S", "S", "S", "S", "Zr", "Zr", "Zr", "Zr", "Zr", "Zr", "Zr", "Si", "Si", "Si", "Si", "Si", "Si", "Si", "Si", "Si", "Si", "Si", "Si", "Si", "Si", "Zr", "Zr", "Zr", "Zr", "Zr", "Zr", "Zr", "S", "S", "S", "S", "S", "S", "S"], "positions_A": [[2.834, 4.488, 25.094], [2.813, 6.624, 26.389], [4.702, 5.564, 23.76], [4.657, 7.714, 25.096], [4.659, 9.755, 26.551], [6.476, 8.886, 23.849], [2.816, 10.922, 25.326], [2.814, 12.92, 26.859], [4.671, 12.118, 24.116], [4.657, 14.1, 25.64], [4.663, 16.139, 27.126], [6.492, 15.252, 24.404], [2.819, 17.273, 25.853], [2.81, 19.404, 27.203], [4.667, 18.337, 24.547], [4.656, 20.451, 25.851], [4.669, 22.663, 27.047], [6.492, 21.424, 24.471], [2.822, 23.627, 25.634], [2.801, 25.868, 26.748], [4.674, 24.556, 24.214], [4.649, 26.806, 25.324], [4.68, 29.023, 26.472], [6.474, 27.778, 23.921], [0.02, 21.891, 21.04], [-0.021, 18.229, 21.044], [0.021, 14.573, 21.034], [-0.008, 10.931, 21.016], [-0.005, 7.294, 20.996], [0.012, 3.657, 21.0], [-0.015, 0.017, 21.028], [1.841, 20.058, 20.122], [1.843, 16.41, 20.122], [1.846, 12.762, 20.122], [1.841, 9.116, 20.12], [1.842, 5.468, 20.123], [1.841, 1.824, 20.12], [1.846, 23.706, 20.123], [-0.0, 20.057, 17.989], [0.0, 16.41, 17.988], [0.001, 12.763, 17.985], [-0.0, 9.117, 17.982], [-0.0, 5.47, 17.982], [0.0, 1.823, 17.984], [0.001, 23.704, 17.988], [1.844, 21.882, 17.984], [1.841, 18.234, 17.984], [1.844, 14.586, 17.983], [1.842, 10.94, 17.98], [1.841, 7.293, 17.978], [1.843, 3.647, 17.978], [1.841, 0.001, 17.981], [0.0, 21.88, 15.816], [0.0, 18.233, 15.816], [0.0, 14.587, 15.816], [0.0, 10.94, 15.816], [0.0, 7.293, 15.816], [0.0, 3.647, 15.816], [0.0, 0.0, 15.816], [1.842, 20.057, 14.985], [1.842, 16.41, 14.985], [1.842, 12.763, 14.985], [1.842, 9.117, 14.985], [1.842, 5.47, 14.985], [1.842, 1.823, 14.985], [1.842, 23.703, 14.985], [0.0, 21.88, 13.042], [0.0, 18.233, 13.042], [0.0, 14.587, 13.042], [0.0, 10.94, 13.042], [0.0, 7.293, 13.042], [0.0, 3.647, 13.042], [0.0, 0.0, 13.042], [1.842, 20.057, 12.212], [1.842, 16.41, 12.212], [1.842, 12.763, 12.212], [1.842, 9.117, 12.212], [1.842, 5.47, 12.212], [1.842, 1.823, 12.212], [1.842, 23.703, 12.212], [0.0, 20.057, 10.044], [0.0, 16.41, 10.044], [0.0, 12.763, 10.044], [0.0, 9.117, 10.044], [0.0, 5.47, 10.044], [0.0, 1.823, 10.044], [0.0, 23.703, 10.044], [1.842, 21.88, 10.044], [1.842, 18.233, 10.044], [1.842, 14.587, 10.044], [1.842, 10.94, 10.044], [1.842, 7.293, 10.044], [1.842, 3.647, 10.044], [1.842, 0.0, 10.044], [0.0, 21.88, 7.908], [0.0, 18.233, 7.908], [0.0, 14.587, 7.908], [0.0, 10.94, 7.908], [0.0, 7.293, 7.908], [0.0, 3.647, 7.908], [0.0, 0.0, 7.908], [1.842, 20.057, 6.981], [1.842, 16.41, 6.981], [1.842, 12.763, 6.981], [1.842, 9.117, 6.981], [1.842, 5.47, 6.981], [1.842, 1.823, 6.981], [1.842, 23.703, 6.981]]}}], "notes_on_the_results": {"notes": ["the atoms of the sheet's lowest plane lie from 2.74 to 3.52 Å over the contact's top plane, and the barriers are means over places that differ by up to 0.19 eV"]}, "run_times": ["starting structure from the learned potential PET-MAD (108 atoms): 51 s on 16 vCPUs (AMD EPYC).", "r²SCAN+rVV10 relaxation in our DFT code (108 atoms): 317 s on 60 vCPUs (AMD EPYC).", "r²SCAN+rVV10 single point in our DFT code (108 atoms): 161 s on 60 vCPUs (AMD EPYC).", "r²SCAN+rVV10 single points on the whole and its two parts in our DFT code (108 atoms): 228 s on 60 vCPUs (AMD EPYC)."]}